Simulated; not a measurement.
{"formula": "GaRh2O6", "space_group": "P4_2/mnm", "property": "electric field gradients and quadrupole couplings", "method": {"name": "r²SCAN", "program": "dft", "known_error": "In our tests on 74 crystals, none a known magnet or with a U, 83 quadrupole couplings lay typically 10% from the measured ones, but small ones can be far off, and in four salts with nearly degenerate d orbitals Fe's Mössbauer splittings were mostly 1.6 to 3 times too large."}, "notes": ["The gradients are for atoms at rest. Vzz is the tensor's principal value of largest size. A coupling is the size of eQVzz/h, for the isotope's tabulated quadrupole moment Q (Stone, IAEA, INDC(NDS)-0833, 2021). A site's number counts its element's sites in the structure's order.", "The remaining notes are on the crystal's structure and ground state.", "Without a U, r²SCAN can turn an insulating oxide or halide with moments into a metal.", "r²SCAN can give a metal moments that are too large, or that the real one lacks, and can choose the wrong order."], "caution": "Some of these results are doubtful; see the notes after them.", "values": {"sites": {"Ga": {"Vzz_1e21_V_per_m2": 3.24, "asymmetry": 0.15, "Vzz_axis": "at right angles to c", "isotope": "69Ga", "quadrupole_coupling_size_MHz": 13.4, "highest_NQR_line_MHz": 6.72}, "Rh": {"Vzz_1e21_V_per_m2": -9.03, "asymmetry": 0.9}, "O1": {"Vzz_1e21_V_per_m2": -7.04, "asymmetry": 0.29, "isotope": "17O", "quadrupole_coupling_size_MHz": 4.36, "highest_NQR_line_MHz": 1.29}, "O2": {"Vzz_1e21_V_per_m2": 6.79, "asymmetry": 0.92, "isotope": "17O", "quadrupole_coupling_size_MHz": 4.2, "highest_NQR_line_MHz": 1.13}}}, "structure": {"cell": {"a": 4.483, "c": 9.175}, "sites": [["Ga", "2a", 0, 0, 0], ["Rh", "4e", 0, 0, 0.3322], ["O", "4f", 0.3071, 0.3071, 0], ["O", "8j", 0.3047, 0.3047, 0.3343]], "relaxed_in": "r²SCAN", "starting_structure": "a calculated one from the Alexandria database"}, "ground_state": {"method": "r²SCAN", "program": "dft", "energy_above_hull_meV_per_atom": 54, "magnetic_order": "antiferromagnetic"}, "notes_on_the_results": {"notes": ["By Löwdin's projections, Ga's p orbital along the axis of Vzz holds 0.42 electrons, and the two across it 0.45 each on average. These counts move charge from anions to cations, so they compare only between sites with like neighbours, and to about 0.03 electron. In our tests an imbalance of under 0.2 electron followed the gradient poorly.", "At Rh, O1 and O2, a coarser mesh of k-points may change the gradient by up to a quarter, or by 0.04 × 10²¹ V/m² where it is small.", "The gradients are those of the magnetic state, whose order, uneven filling of the orbitals or slight distortion can give a site a gradient or an asymmetry that the structure's symmetry forbids. Where it makes a site's atoms differ, the largest is given. Vzz runs from +3.08 to +3.24 at Ga, from −7.04 to −6.52 at O1 and from +6.52 to +6.79 at O2. An NQR line leaves out the hyperfine field of that order, which would split it.", "Where the asymmetry is near 1, Vzz's sign and axis say little.", "The remaining notes are on the crystal's structure and ground state.", "The ground state leaves out spin–orbit coupling, which is strong on Rh, and can change or remove the moments, and with them the order and any gap."]}, "run_times": {"this_property": ["r²SCAN single point with electric field gradients, 2 runs (36 atoms, spin-polarised): 37 s (280 k-points) and 39 s (150 k-points) on 16 vCPUs (AMD EPYC).", "r²SCAN single point (36 atoms, 256 k-points, spin-polarised): 50 s on 16 vCPUs (AMD EPYC).", "Together these used 34 vCPU-minutes."]}}